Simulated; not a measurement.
{"formula": "Fe2NiZn", "space_group": "P4mm", "property": "magnetocrystalline anisotropy and orbital moments", "method": {"name": "r²SCAN with spin–orbit coupling, in the projected form, by second variation, summed by tetrahedra", "program": "dft", "known_error": "On 20 ferromagnetic metals in our tests, given their measured structures and orders, it had the measured easy direction for 16 and the anisotropy constant within a factor of two for 10, but another order can reverse its sign. r²SCAN has no unique form for spins that can tilt. On 60 random magnets with small cells, in the DFT code but with smearing, older PAW data and coarser k-meshes, the spin–orbit part in its multicollinear form, which we trust less, differed from the projected form's by a median of 21%, and had the other sign for 6. In the projected form, second variation came within 10% of self-consistent runs for 56 of the 58 of those that had both."}, "notes": ["The anisotropy field is 2K/M, the magnetic hardness is √(K/μ₀M²), and the bound on the energy product is for a coercivity as large as that field.", "The anisotropy is for 0 K, and includes the dipolar energy. We haven't tested the orbital moments against measurements.", "An element's sites are numbered as they come in the structure.", "The remaining notes are on the crystal's structure and ground state.", "r²SCAN puts the magnetic metals Cr, Fe and Co too low in energy beside many of their compounds, so one that has been made can seem unstable, most of all where that element is among its competing phases.", "r²SCAN can give a metal moments that are too large, or that the real one lacks, and can choose the wrong order."], "values": {"anisotropy_constant_MJ_per_m3": 0.32, "anisotropy_energy_meV_per_magnetic_atom": 0.047, "easy_axis": "c", "direction_is_clear_of_the_k_point_error": true, "anisotropy_field_T": 0.54, "magnetic_hardness_parameter": 0.43, "bound_on_the_energy_product_kJ_per_m3": 405, "spin_magnetisation_T": 1.48, "orbital_moments_μB": {"spins along c": {"Fe1": 0.056, "Fe2": 0.056, "Ni": 0.034}, "spins along a": {"Fe1": 0.056, "Fe2": 0.053, "Ni": 0.028}}}, "structure": {"cell": {"a": 2.546, "c": 7.321}, "sites": [["Fe", "1a", 0, 0, 0], ["Fe", "1b", 0.5, 0.5, 0.2615], ["Ni", "1a", 0, 0, 0.4956], ["Zn", "1b", 0.5, 0.5, 0.7352]], "relaxed_in": "r²SCAN", "starting_structure": "a calculated one from the Alexandria database"}, "ground_state": {"method": "r²SCAN", "program": "dft", "energy_above_hull_meV_per_atom": 76, "magnetic_order": "ferromagnetic"}, "notes_on_the_results": {"notes": ["Spin–orbit coupling is added to the collinear state by second variation. In r²SCAN the spin moments within atomic spheres are Fe1 2.86, Fe2 2.99, Ni 0.50, Zn −0.05 μB. The magnetic atoms are taken to be those of Fe1 and Fe2.", "The easy axis is c. Spins at right angles to it, along a, cost 0.047 meV per magnetic atom more, so K = 0.318 MJ/m³, to within about 0.015 from the k-points and how they are summed.", "In meV per magnetic atom, the energy along a less that along c is made of +0.121 from spin–orbit coupling in second variation with smearing, +0.000 from removing the smearing and −0.074 from the dipolar fields between the atoms (without a sample's shape). Half the change in each element's spin–orbit energy is Fe +0.104, Ni +0.007, Zn +0.008. That splits what two elements cause together equally between them, and would add up to the first part if second order were exact.", "Orbital moments are means over a site's atoms, projected on orthogonalised (Löwdin) atomic orbitals, in second variation, and positive where parallel to the atom's spin.", "The dipolar part is summed over the spin density of the run without spin–orbit coupling. It leaves out each atom's field on itself, taking an atom to be all the points that lie nearest to it. With touching spheres as the atoms, it would be −0.073 meV per magnetic atom, in place of −0.074.", "In its projected form, r²SCAN sees the spin density only along the direction that is being tested, so a tilt of the spins away from that direction has no exchange field.", "The finest k-mesh has 30,375 points. The directions' energies are summed on it by tetrahedra, which have no smearing but converge more slowly with the k-mesh. The density, the spin and orbital moments and the elements' shares have a Gaussian smearing of 0.1 eV. The PAW data and the cutoff, of 561 eV, are the defaults of the DFT code."]}, "run_times": {"this_property": ["r²SCAN single point (4 atoms, 1,125 k-points, spin-polarised): 26 s on 4 vCPUs (Intel Xeon).", "NumPy and SciPy, dipolar sum over the spin density: 2 s on 4 vCPUs (Intel Xeon).", "r²SCAN single point with force-theorem magnetic anisotropy, continued from the converged state, 2 runs (4 atoms, 1,125 k-points, spin-polarised): 3.3 min (9,000-point k-mesh for the non-self-consistent bands) and 6.7 min (30,375-point k-mesh for the non-self-consistent bands) on 4 vCPUs (Intel Xeon).", "Together these used 42 vCPU-minutes."]}}